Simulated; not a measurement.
{"formula": "La2CoAgIn", "space_group": "P4/mmm", "property": "magnetic ground state among collinear orders", "method": {"name": "r²SCAN", "program": "dft", "known_error": "On metals of V to Ni other than oxides and halides in our tests, it told rightly whether a magnet has a net moment or is an antiferromagnet in 82 of 96, made strong magnets' net moments 14% too large on average, and gave moments to 13 of 22 that have no magnetic order. Its competing phases and elements may have used any of our builds. Put on one zero, their energies agreed within 0.13 meV per atom in nine of ten, but about one magnetic run in fifty ended in another state."}, "notes": ["r²SCAN puts the magnetic metals Cr, Fe and Co too low in energy beside many of their compounds, so one that has been made can seem unstable, most of all where that element is among its competing phases."], "structure": {"cell": {"a": 5.225, "c": 4.927}, "sites": [["La", "2e", 0, 0.5, 0.5], ["Co", "1b", 0, 0, 0.5], ["Ag", "1c", 0.5, 0.5, 0], ["In", "1a", 0, 0, 0]], "relaxed_in": "r²SCAN", "starting_structure": "a calculated one from the Alexandria database"}, "values": {"magnetic_order": "none", "kind_of_order_is_decided_in_this_method": true, "net_moment_μB_per_formula_unit": 0.0}, "ground_state": {"method": "r²SCAN", "program": "dft", "energy_above_hull_meV_per_atom": 168}, "notes_on_the_results": {"notes": ["No lower state came from starting with parallel or opposed spins. The first, coarse run had moments, which died in the relaxation."]}}